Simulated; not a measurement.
{"series": "Core levels after a step on bare Al(111): MMe₃ dissociates at its bond to Me", "what_changes": "the central atom M", "about": "These values are gathered from the members' own records, and the series may have further members that aren't given here. A pair of members is compared in the methods that have both. The methods disagree on it if two put it in opposite orders, each by more than any stated margin, and it's otherwise too close to tell if one is within that margin. Signs are counted likewise. A percentage is null where the mean size is within the margin. Agreement between methods doesn't show that they're right.", "quantities": [{"quantity": "C 1s binding energy from the Fermi level, in eV", "methods_and_checks": ["Plane-wave PAW DFT in VASP 6.6.1, as the difference of total energies with and without a core hole, corrected on a surface for the hole's periodic images. Each functional takes the same structure, which r²SCAN+rVV10 in our DFT code relaxed, mostly from a learned potential's proposal. Each element's binding energies are tied to one measured line, so the functionals' agreement on their size shows little, and it's their changes between members that test them. The runs have a frozen core, and on our test molecules r²SCAN's 2p shifts of Al, Si, P and S were on average 6 to 7% larger than all-electron PySCF's, by up to 0.6 eV, and some metals' were off by as large a share or more. A small shift whose initial- and final-state parts nearly cancel can be off by a larger one. A member with unlike atoms of an element gives the sort that its note names. Unless the quantity names an element, that atom can be of another element from one member to the next, as the one that binds comes first. Outside metals each face has its own zero, its vacuum level, so a change of binding energy between faces includes that of their potentials, and spectra wouldn't show it as it stands. Members can differ in their site and coverage, and their own records have the known errors."], "members": [{"member": "Al (monomer)", "note": "1s of C in CH3, bonded to 3 H, and to Al of the surface; its sort is unchecked against measurements", "r²SCAN": 283.09, "RPBE": 283.15, "PBEsol": 283.22}, {"member": "Ga", "note": "1s of C in CH3, bonded to 3 H, and to Al of the surface; its sort is unchecked against measurements", "r²SCAN": 283.08, "RPBE": 283.14, "PBEsol": 283.21}], "agreement": {"margin": 0.1, "all methods": {"on_each_member's_sign": {"agree": 2, "disagree": 0}, "on_each_pair's_order": {"agree": 0, "disagree": 0, "too_close_to_tell": 1}}, "RPBE against r²SCAN": {"on_each_member's_sign": {"agree": 2, "disagree": 0}, "on_each_pair's_order": {"agree": 0, "disagree": 0, "too_close_to_tell": 1}, "mean_difference": 0.06, "mean_absolute_difference_as_percent_of_the_mean_size": 0.0, "mean_absolute_difference_in_changes_between_members_as_percent_of_their_mean_size": null}, "PBEsol against r²SCAN": {"on_each_member's_sign": {"agree": 2, "disagree": 0}, "on_each_pair's_order": {"agree": 0, "disagree": 0, "too_close_to_tell": 1}, "mean_difference": 0.13, "mean_absolute_difference_as_percent_of_the_mean_size": 0.0, "mean_absolute_difference_in_changes_between_members_as_percent_of_their_mean_size": null}}}, {"quantity": "shift from the substrate's own line, of a surface atom that the species has changed, in eV", "methods_and_checks": ["Plane-wave PAW DFT in VASP 6.6.1, as the difference of total energies with and without a core hole, corrected on a surface for the hole's periodic images. Each functional takes the same structure, which r²SCAN+rVV10 in our DFT code relaxed, mostly from a learned potential's proposal. Each element's binding energies are tied to one measured line, so the functionals' agreement on their size shows little, and it's their changes between members that test them. The runs have a frozen core, and on our test molecules r²SCAN's 2p shifts of Al, Si, P and S were on average 6 to 7% larger than all-electron PySCF's, by up to 0.6 eV, and some metals' were off by as large a share or more. A small shift whose initial- and final-state parts nearly cancel can be off by a larger one. A member with unlike atoms of an element gives the sort that its note names. Unless the quantity names an element, that atom can be of another element from one member to the next, as the one that binds comes first. Outside metals each face has its own zero, its vacuum level, so a change of binding energy between faces includes that of their potentials, and spectra wouldn't show it as it stands. Members can differ in their site and coverage, and their own records have the known errors."], "members": [{"member": "Al (monomer)", "note": "2p3/2 of surface Al bonded to 6 Al, and to C of the species; its sort is unchecked against measurements", "r²SCAN": -0.08, "RPBE": -0.03, "PBEsol": -0.02}, {"member": "Ga", "note": "2p3/2 of surface Al bonded to 6 Al, and to C of the species; its sort is unchecked against measurements", "r²SCAN": -0.09, "RPBE": -0.04, "PBEsol": -0.02}], "agreement": {"margin": 0.1, "all methods": {"on_each_member's_sign": {"agree": 0, "disagree": 0, "too_close_to_tell": 2}, "on_each_pair's_order": {"agree": 0, "disagree": 0, "too_close_to_tell": 1}}, "RPBE against r²SCAN": {"on_each_member's_sign": {"agree": 0, "disagree": 0, "too_close_to_tell": 2}, "on_each_pair's_order": {"agree": 0, "disagree": 0, "too_close_to_tell": 1}, "mean_difference": 0.05, "mean_absolute_difference_as_percent_of_the_mean_size": null, "mean_absolute_difference_in_changes_between_members_as_percent_of_their_mean_size": null}, "PBEsol against r²SCAN": {"on_each_member's_sign": {"agree": 0, "disagree": 0, "too_close_to_tell": 2}, "on_each_pair's_order": {"agree": 0, "disagree": 0, "too_close_to_tell": 1}, "mean_difference": 0.065, "mean_absolute_difference_as_percent_of_the_mean_size": null, "mean_absolute_difference_in_changes_between_members_as_percent_of_their_mean_size": null}}}]}